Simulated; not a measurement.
{"formula": "Dy2O3", "space_group": "P-3m1", "property": "point defect", "of": {"defect": "Fe on Dy's site"}, "method": {"name": "r²SCAN supercell at one k-point, searched from several starting structures in PBEsol, corrected for its size, and set against HSE06's band edges", "program": "VASP 6.6.1, with our DFT code for the band edges and the permittivity, and pydefect 0.10.1 for the correction", "known_error": "Twenty-nine levels of Ti to Cu, nearly all in tetrahedral semiconductors, were 0.2 eV from measured ones on average, but both in gaps of over 3.5 eV were 0.8 too high; formation energies were 0.5 eV off for Schottky and Frenkel pairs, nearly all in halides, and a like calculation of neutral oxygen vacancies was 0.8 eV off."}, "notes": ["Charges from +3 to −3 were calculated, in a supercell of 70 atoms whose images lie 9.7 Å apart. There, at one mean-value k-point, away from Γ, VASP relaxed 36 defect structures with PBEsol, and then, with r²SCAN, the best at each charge that the defect held. A relaxation stops, often at its first step in the second functional, once it is predicted to gain under 4 meV more in the first or 8 meV in the second, and that gain is counted. One that runs out of steps may have up to 50 meV left. The size correction (after Kumagai and Oba) uses a static permittivity of 18.4 to 18.8 by axis.", "Aligned by the mean electrostatic potential, HSE06's valence-band top lies 0.71 eV below r²SCAN's, and its conduction-band bottom 0.32 eV above r²SCAN's, whose gap is 4.72 eV with the supercell's settings. The 4f electrons of Dy are held in the core, so any band edge, level or trapping that they would bring is left out. Unless it is said below, a deep level stays put while those edges move, so its depth changes by that edge's shift.", "The remaining notes are on the crystal's structure and ground state.", "Dy is calculated as trivalent, with its 4f electrons held in the core, so their moment and levels are left out. Its PAW file is pslibrary's, regenerated with an added f projector that was set by agreement with VASP.", "The gap in r²SCAN is usually too narrow, but the 4f levels that are left out, above all Pr's and Tb's, can really lie inside a wide gap, and make the real one narrower still."], "caution": "Some of these results are doubtful; see the notes after them.", "structure": {"cell": {"a": 3.656, "c": 5.808}, "sites": [["Dy", "2d", "1/3", "2/3", 0.2491], ["O", "1a", 0, 0, 0], ["O", "2d", "1/3", "2/3", 0.6459]], "relaxed_in": "r²SCAN", "starting_structure": "a calculated one from the Open Quantum Materials Database"}, "values": {"host_band_gap_eV": 5.75, "stable_charges": [3, 2, 1, 0, -1, -2, -3], "transition_levels": [{"charges": "+3/+2", "above_valence_band_eV": 0.2, "below_conduction_band_eV": 5.55}, {"charges": "+2/+1", "above_valence_band_eV": 0.39, "below_conduction_band_eV": 5.36}, {"charges": "+1/0", "above_valence_band_eV": 1.04, "below_conduction_band_eV": 4.71}, {"charges": "0/-1", "above_valence_band_eV": 2.76, "below_conduction_band_eV": 2.99}, {"charges": "-1/-2", "above_valence_band_eV": 4.81, "below_conduction_band_eV": 0.94}, {"charges": "-2/-3", "above_valence_band_eV": 5.12, "below_conduction_band_eV": 0.63}], "formation_energy_with_fermi_level_at_valence_band_top_eV": {"+3": -0.04, "+2": 0.16, "+1": 0.55, "0": 1.59, "-1": 4.35, "-2": 9.16, "-3": 14.27}, "formation_energy_with_fermi_level_in_mid_gap_eV": 1.47, "growth_for_these_energies": {"favours_the_defect": "most", "chemical_potentials_from_elements_at_0_K_eV": {"Fe": 0.0, "Dy": -4.96}, "in_equilibrium_with": ["solid Dy₃FeO₆ (structure by analogy)"]}, "unpaired_electrons_outside_4f_shells": {"+3": 2, "+2": 3, "+1": 4, "0": 5, "-1": 4, "-2": 3, "-3": 2}, "capture_of_a_carrier": {"charge_before": 0, "captures": "electron", "zero_phonon_line_eV": 2.99, "relaxation_energy_eV": 1.38, "mean_phonon_energy_meV": 49, "huang_rhys_factor": 28.1, "classical_barrier_to_nonradiative_capture_eV": 0.47, "emission_peak_if_radiative_eV": 1.61, "emission_width_at_300_K_eV": 0.71}}, "ground_state": {"method": "r²SCAN", "program": "our DFT code", "energy_above_hull_meV_per_atom": 44, "magnetic_order_without_4f_moments": "none"}, "notes_on_the_results": {"notes": ["At a charge of −1, with four unpaired electrons and 91% of the atoms' spin on one Fe, it has 3 O at 1.94 Å, where Dy had 7 O at 2.20 to 2.56 Å (of which 4 O are now 2.83 to 3.10 Å away), and one O atom has moved 1.0 Å away from the defect's site. At a charge of −2, with three unpaired electrons and 92% of the atoms' spin on one Fe, it has 3 O at 1.90 to 2.07 Å, where Dy had 7 O at 2.20 to 2.56 Å (of which 4 O are now 2.96 to 3.26 Å away), and lies 0.5 Å off the site, and one O atom has moved 1.1 Å away from the defect's site. At a charge of 0, with five unpaired electrons and 84% of the atoms' spin on one Fe, it has 5 O at 1.90 to 2.16 Å, where Dy had 7 O at 2.20 to 2.56 Å (of which 2 O are now 2.87 to 3.45 Å away), and one O atom has moved 1.0 Å away from the defect's site. At a charge of +1, with four unpaired electrons and 83% of the atoms' spin on one Fe, it has 4 O at 1.80 to 1.90 Å, where Dy had 7 O at 2.20 to 2.56 Å (of which 3 O are now 3.00 to 3.26 Å away), and lies 0.6 Å off the site. At a charge of −3, with two unpaired electrons and 80% of the atoms' spin on one Fe, it has 3 O at 1.98 Å, where Dy had 7 O at 2.20 to 2.56 Å (of which 4 O are now 2.99 to 3.28 Å away), and lies 0.7 Å off the site, and one O atom has moved 1.4 Å away from the defect's site.", "At a charge of 0 the defect can capture an electron from the conduction-band bottom, which frees 2.99 eV. The atoms then move, by 6.1 amu^½ Å in mass-weighted distance, and give 1.38 eV to phonons, so the emission peaks at 1.61 eV. Of that relaxation, 0.40 eV is the correction for the cell's size, mostly for the ions' polarisation beyond it. The motion and its forces are only those within the cell. By the forces that set off that motion, the phonons' mean energy is 49 meV, and so the Huang–Rhys factor is 28. That makes the band 0.61 eV wide at half its height in the cold, and 0.71 eV at 300 K. The two states' parabolas cross 0.47 eV up, which is the classical barrier to capture without light. Any error in HSE06's gap passes into these energies. Stiff modes rule the phonons' mean energy, so the Huang–Rhys factor is a lower bound. This isn't the light of a transition within Fe's own d or f shells, which wasn't calculated. In our tests in GaN, this method's emission peaks were 0.15 to 0.9 eV too low.", "At a charge of 0 at least one starting structure didn't settle, or rearranged the whole cell, and is left out. Where Fe has a partly filled d or f shell, its levels are less sure, since r²SCAN misplaces such a shell. That near the valence-band top, and at so high a charge, (+3/+2) may not lie in the gap at all, given the error of the correction for the cell's size.", "O₂ is taken as no richer than at 1000 K and 1 bar, and all else is at 0 K. With the Fermi level less than 0.01 eV above the valence-band top, or less than 1.40 eV below the conduction-band bottom, its energy is below zero, so it would form until it had pushed the Fermi level back.", "The level (+3/+2) lies inside r²SCAN's own valence band, and would leave the gap if it moved with that edge to HSE06's. The level (+2/+1) lies inside r²SCAN's own valence band, and would leave the gap if it moved with that edge to HSE06's. By this method, the last hole at a charge of +3 and +2 is bound hardly more deeply, if at all, than one that traps itself in the perfect crystal, which gains 0.34 eV with its self-interaction avoided. So it may belong or pass to the host, and those charges may not be stable. The charge +2 is stable by only 0.09 eV, which is within this method's error, so it may not be stable at all. Its structure at a charge of +3 and +2 isn't described here, and may differ by bonds that are broken or made. Places off the site weren't searched at a charge of −1, and so small an ion may lie lower at one. Only the nearest neighbours are listed, so longer bonds may be left out. HSE06 often makes so wide a gap too narrow, by a few tenths of an eV or, in the widest, by over 2 eV, so levels may lie further from one edge or both than is given, and one just inside the true gap may be missed. The edges' error also passes into the formation energies of charged states, and of those with a shallow or localised carrier.", "The remaining notes are on the crystal's structure and ground state.", "The crystal lies 44 meV per atom above another structure of this formula, one from the Materials Project in space group Ia-3."]}, "run_times": {"this_property": ["Our DFT code, r²SCAN single point (5 atoms, 196 k-points): 5 s on 4 vCPUs (AMD EPYC).", "Our DFT code, HSE06 single point with band energies (5 atoms, 100 k-points, bands at 3 k-points): 19 s on 16 vCPUs (AMD EPYC).", "Our DFT code, r²SCAN single point with band energies (5 atoms, 320 k-points, bands at 4 k-points): 5 s on 4 vCPUs (AMD EPYC).", "Our DFT code, r²SCAN DFPT Γ-point phonons, permittivity and Born charges with their ground state (5 atoms, 196 k-points, 256-point k-mesh for the field's response in a reduced basis, 864-point k-mesh for the sum of the electric susceptibility): 90 s on 4 vCPUs (AMD EPYC).", "pydefect, finite-size charge corrections, 38 runs: 2 to 4 s each on 4 vCPUs, summing to 95 s.", "Its runs, timed or not, include those on the perfect crystal, and any on an element, but not those behind its hull of competing phases."]}}